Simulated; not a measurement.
{"formula": "La3AgGeS7", "space_group": "P6_3", "property": "large polarons", "method": {"name": "r²SCAN, by Fröhlich's model and Feynman's solution of it, from the band masses, the Born charges and the vibrations at Γ", "program": "dft", "known_error": "In our tests on six simple semiconductors and halides, the electrons' coupling lay within 20% of the value that follows from measurements in five (listed by Devreese, arXiv:cond-mat/0004497) and was half of it in CuCl (whose measured phonon we took from memory), and holes, edges of d or f bands and compounds of Pb, Bi or Po weren't tested."}, "notes": ["Masses are in electron masses, at the polar phonons' energy from each band edge, and α is the Fröhlich coupling. The model leaves out short-range forces, which can trap a carrier whatever its α.", "Here k is in the reciprocal vectors of the cell that is given.", "The remaining notes are on the crystal's structure and ground state.", "r²SCAN puts Cu's and Ag's filled d levels too high, so such a compound's gap is typically 0.6 to 1.1 eV too narrow, and can close."], "values": {"electron_frohlich_coupling": 1.87, "electron_polaron_binding_meV": 61, "electron_polaron_mass_m_e": 1.5, "hole_frohlich_coupling": 2.04, "hole_polaron_binding_meV": 67, "hole_polaron_mass_m_e": 1.9, "mean_longitudinal_polar_phonon_meV": 32}, "structure": {"cell": {"a": 10.502, "c": 5.877}, "sites": [["Ag", "2a", 0, 0, 0], ["La", "6c", 0.1238, 0.359, 0.0424], ["Ge", "2b", "1/3", "2/3", 0.6284], ["S", "2b", "1/3", "2/3", 0.2566], ["S", "6c", 0.0908, 0.2646, 0.5275], ["S", "6c", 0.1114, 0.5892, 0.7787]], "relaxed_in": "r²SCAN", "starting_structure": "a calculated one from the Materials Project"}, "ground_state": {"method": "r²SCAN", "program": "dft", "energy_above_hull_meV_per_atom": 0, "magnetic_order": "none"}, "notes_on_the_results": {"notes": ["ε∞ is 6.70 and ε₀ is 15.5, and 1/ε∞ − 1/ε₀, as a mean over directions, is 0.0846. The longitudinal polar modes that screen most lie between 21 and 47 meV.", "Electrons, at K: the conductivity mass is 1.1, and α uses ⟨√m⟩² = 1.1. Summed over the polar modes, α is 1.87, and with a mean phonon of 32 meV the length √(ħ/2mω) is 10.4 Å. The polaron is bound by 61.1 meV, and its mass is 1.5. Another valley at a point near k = (0, 0, 0.35), 0.14 eV further from the gap, is left out.", "Holes, at a point near k = (0, 0, 0.19): the conductivity mass is 1.2, and α uses ⟨√m⟩² = 1.3. Summed over the polar modes, α is 2.04, and with a mean phonon of 32 meV the length √(ħ/2mω) is 9.6 Å. The polaron is bound by 66.7 meV, and its mass is 1.9. With the band's anisotropy, the coupling is taken to add to the polaron's mass as α = 2.26 would in a round band. By direction and band, the masses run from about 0.88 to 3.3 or more, so one mass stands for them only roughly."]}, "run_times": {"this_property": ["r²SCAN DFPT Γ-point phonons, permittivity and Born charges with their ground state (24 atoms, 45 k-points, further k-points of its own for the field's response): 3.4 min on 16 vCPUs (AMD EPYC).", "r²SCAN single point with band energies, 2 runs (24 atoms, 36 k-points): 47 s (bands at 64 k-points) and 50 s (bands at 71 k-points) on 16 vCPUs (AMD EPYC).", "r²SCAN single point with band energies, 5 runs (24 atoms, 36 k-points): from 32 s (bands at 1 k-point) to 48 s (bands at 6 k-points) on 4 vCPUs (AMD EPYC), summing to 3.1 min.", "Together these used 93 vCPU-minutes."]}}